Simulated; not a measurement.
{"formula": "Cs2TeI6", "space_group": "Fm-3m", "property": "the gap and the moments in a hybrid functional", "method": {"name": "a hybrid functional, starting from the crystal as relaxed in r²SCAN+rVV10", "program": "dft", "settings": {"hybrid": "PBE0"}, "run_in": "PBE0", "as_run": ["The DFT code calculated the crystal as relaxed in r²SCAN+rVV10, with no atom moved, in PBE0, which has 25% exact exchange at every range, with the rest of exchange and correlation from PBE."], "in_general": "Bands and any moments are made self-consistent in the hybrid from the ground state's magnetic order, with atoms held and without spin–orbit coupling. The less a crystal screens, the more exact exchange it needs. In our tests against 125 nonmagnetic solids' measured gaps, HSE06 was mostly nearer where PBE0 gave under 5 eV, which averaged 0.5 too wide. PBE0 was nearer above. Beyond 6.5 eV both fell short. The DFT code gives the levels and the moments, and our own scripts find the band edges among them.", "caveats": ["Spin–orbit coupling, which is left out, may narrow this gap. In our tests on 207 iodides, pooled over methods from PBE and r²SCAN to hybrids and G₀W₀, it took 0.2 eV off the gap in the median, and up to 0.5."]}, "notes": ["The DFT code calculated the crystal as relaxed in r²SCAN+rVV10, with no atom moved, in PBE0, which has 25% exact exchange at every range, with the rest of exchange and correlation from PBE."], "structure": {"cell": {"a": 11.683}, "sites": [["Cs", "8c", 0.25, 0.25, 0.25], ["Te", "4a", 0, 0, 0], ["I", "24e", 0.252, 0, 0]], "relaxed_in": "r²SCAN+rVV10", "starting_structure": "a calculated one from the Materials Project"}, "values": {"band_gap_by_PBE0_in_eV": 2.37}, "notes_on_the_results": {"notes": ["Band gap (PBE0): 2.37 eV, indirect, from W to L. The least direct gap is 2.74 eV, at L. Spin–orbit coupling, which is left out, may narrow this gap. In our tests on 207 iodides, pooled over methods from PBE and r²SCAN to hybrids and G₀W₀, it took 0.2 eV off the gap in the median, and up to 0.5. r²SCAN+rVV10's own gap is 1.46 eV, from Γ to L, and its least direct gap is 1.80 eV."]}, "run_times": {"this_calculation": ["PBE0 single point with band energies (9 atoms, 4×4×4 k-mesh, bands at 1 k-point): 47 s on 16 vCPUs (Intel Xeon)."]}}